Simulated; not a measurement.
{"formula": "Pt3CrO8", "space_group": "P6_3mc", "property": "magnetocrystalline anisotropy and orbital moments", "method": {"name": "r²SCAN with spin–orbit coupling, by second variation with a local stand-in for r²SCAN's exchange–correlation kernel in the spins' response", "program": "dft", "known_error": "On 20 ferromagnetic metals in our tests, given their measured structures and orders, it had the measured easy direction for 15 and the anisotropy constant within a factor of two for 10, but another order can reverse its sign."}, "notes": ["These values belong to the calculated collinear order, which may well not be the real one, and another order would have others.", "The finest k-mesh has 1,440 points, with 154 empty bands and a smearing of 0.1 eV.", "An element's sites are numbered as they come in the structure.", "The remaining notes are on the crystal's structure and ground state.", "Without a U, r²SCAN can turn an insulating oxide or halide with moments into a metal.", "r²SCAN can give a metal moments that are too large, or that the real one lacks, and can choose the wrong order."], "caution": "Some of these results are doubtful; see the notes after them.", "structure": {"cell": {"a": 6.091, "c": 8.601}, "sites": [["Pt", "6c", 0.1678, 0.8322, 0], ["Cr", "2b", "1/3", "2/3", 0.2881], ["O", "2a", 0, 0, 0.1124], ["O", "2b", "1/3", "2/3", 0.8863], ["O", "6c", 0.1683, 0.8317, 0.3861], ["O", "6c", 0.4754, 0.5246, 0.1339]], "relaxed_in": "r²SCAN", "starting_structure": "a calculated one from the Alexandria database"}, "values": {"anisotropy_constant_MJ_per_m3": null}, "ground_state": {"method": "r²SCAN", "program": "dft", "energy_above_hull_meV_per_atom": 106, "magnetic_order": "ferromagnetic", "kind_of_order_is_decided_in_this_method": false}, "notes_on_the_results": {"notes": ["None of the figures below is given as a value, since r²SCAN loses the gap that the crystal has in its ground state.", "Spin–orbit coupling is added to the collinear state by second variation. In r²SCAN the spin moments within atomic spheres are Pt −0.04, Cr 2.03, O3 −0.07 μB. The net spin moment gives μ₀M = 0.17 T.", "The spins come out lying in the plane at right angles to c. Along c they cost 0.55 meV per magnetic atom more, so K = −0.64 MJ/m³, to within about 0.04 from the k-points and their smearing.", "Orbital moments within atomic spheres, in second variation, with the spins along c and then along a, and positive where parallel to the atom's spin: Pt 0.001 and 0.015; Cr −0.018 and −0.044; O3 0.004 and 0.006; O4 0.004 and 0.002 μB.", "The remaining notes are on the crystal's structure and ground state.", "The magnetic order is undecided, since the lowest states are too close to rank with confidence.", "The Cr ions lie on a symmetry axis and, by a rough count from the net moment, may have their d level partly filled, and no run started from a Jahn–Teller distortion that alternates from ion to ion. So r²SCAN could have missed a gap that needs such a distortion, or an order of the orbitals or charges."]}, "run_times": {"this_property": ["r²SCAN single point with force-theorem magnetic anisotropy, 2 runs (24 atoms, 180 k-points, spin-polarised): 97 s and 4.0 min (1,440-point k-mesh for the non-self-consistent bands) on 16 vCPUs (AMD EPYC).", "pymatgen, Ewald sums of magnetic dipoles: 1 s on 4 vCPUs (AMD EPYC).", "Together these used 89 vCPU-minutes."]}}